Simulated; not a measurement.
{"formula": "Ga2(SeO4)3", "space_group": "R-3", "property": "lattice thermal conductivity", "of": {"temperature_K": 600}, "method": {"name": "the phonons' Boltzmann equation with three-phonon, four-phonon and isotope scattering, and wave-like tunnelling between branches, on forces from r²SCAN", "program": "The DFT code, phono3py 4.13 and FourPhonon 1.3, with our own scripts for the force constants", "known_error": "In our tests near 300 K, some in PBEsol, crystals that were too anharmonic for this method or had imaginary modes came out at 0.3 to 4 times the measured value."}, "notes": ["The crystal is taken as perfectly ordered, and any mixing of its elements on one kind of site, as in a solid solution, would usually lower the conductivity, and greatly if their masses differ widely.", "An element's sites are numbered in the order in which the structure lists them.", "Wavevectors q are in the reciprocal axes of the conventional cell.", "The remaining notes are on the crystal's structure and ground state.", "The gap in r²SCAN is typically 20 to 30% too narrow, by our tests."], "caution": "Some of these results are doubtful; see the notes after them.", "values": {"conductivity_W_per_m_K": null}, "structure": {"cell": {"a": 8.386, "c": 22.788}, "sites": [["Ga", "6c", 0, 0, 0.1428], ["Ga", "6c", 0, 0, 0.3496], ["Se", "18f", 0.0022, 0.2894, 0.7489], ["O", "18f", 0.0151, 0.8088, 0.1874], ["O", "18f", 0.045, 0.1994, 0.0879], ["O", "18f", 0.0965, 0.221, 0.3985], ["O", "18f", 0.0994, 0.2216, 0.6995]], "relaxed_in": "r²SCAN", "starting_structure": "a calculated one from the Materials Cloud three-dimensional crystals database, as copied in the data set Massive Atomic Diversity"}, "ground_state": {"method": "r²SCAN", "program": "dft", "energy_above_hull_meV_per_atom": 0, "magnetic_order": "none"}, "notes_on_the_results": {"notes": ["The conductivity isn't settled, since at 600 K the calculated widths of its phonons are on average 9.7% of their frequencies, and we trust this perturbation theory only up to 8%. Without four-phonon scattering, whose calculated rates are unsure once they are so high, the mean width would be 5.7%. The fitted force constants give no imaginary phonon.", "The solution itself came to 1.07 W/(m K), as a mean over directions. That and the figures below may be far off, and count as no values. In our tests, crystals that were too anharmonic mostly came out at 0.4 to 0.9 times their measured conductivities, but CuI at 4 times. The force constants were fitted to the forces in 48 randomly displaced supercells, with Born charges found by perturbation theory with r²SCAN.", "By direction, the solution came to 1.06 W/(m K) in the plane of a and b, and 1.09 along c.", "The heat capacity is 2.73 MJ/(m³ K). In displacements as large as classical thermal motion's, the cubic forces are 22% of the harmonic ones. The strongest bonds set that figure, which says little of a loosely held atom. Over all the modes, most of which carry little heat, the phonons' widths are on average 9.7% of their frequencies, and would be 5.7% without four-phonon scattering. Four-phonon collisions make 42% of the scattering of those that carry the heat.", "Half of the heat is carried by phonons below 47 cm⁻¹, and nine tenths below 218, in a spectrum that reaches 1006 and whose widest gap runs from 512 to 832. Half is carried by free paths of over 2.1 nm, in modes that hold 0.61% of the heat capacity. Half is carried by phonons that are faster than 2.2 km/s, and half by those that live longer than 0.93 ps. These medians follow whichever modes still carry the heat, so more scattering can raise them.", "By frequency, in steps of 50 cm⁻¹ from zero, the shares of the heat are 51, 15, 14, 8, 5 and 3%, with 4% above 300. By branch, counted from the lowest at each wavevector, the first 6 carry 22, 25, 10, 2, 2 and 2%, and the other 96 together 38%.", "These are the 8 modes with the largest shares of the heat on this mesh of 225 wavevectors, each with its number of equivalent wavevectors, its frequency, speed and lifetime, and their joint share: branch 2 at q = (1/5, 0, 0), ×6, 28 cm⁻¹, 3.1 km/s, 5.6 ps, 7.9%; branch 1 at q = (0, 1/5, 1/3), ×6, 26 cm⁻¹, 2.5 km/s, 7.9 ps, 6.4%; branch 3 at q = (0, 0, 1/3), ×2, 23 cm⁻¹, 4.5 km/s, 12 ps, 5.7%; branch 2 at q = (1/5, 0, 1/3), ×6, 32 cm⁻¹, 3.0 km/s, 4.7 ps, 5.3%; branch 1 at q = (1/5, 0, 0), ×6, 26 cm⁻¹, 2.8 km/s, 4.3 ps, 4.9%; branch 2 at q = (0, 1/5, 1/3), ×6, 29 cm⁻¹, 2.7 km/s, 3.4 ps, 3.0%; branch 1 at q = (1/5, 0, 1/3), ×6, 27 cm⁻¹, 2.5 km/s, 3.9 ps, 2.9%; branch 1 at q = (0, 0, 1/3), ×2, 14 cm⁻¹, 2.9 km/s, 11 ps, 2.2%. The modes nearest Γ also stand for the longer waves that the mesh misses, so their shares, and those of the lowest frequencies, depend on the mesh. The four-phonon rates are sampled at random, so the lifetime and share of a mode that is scattered mostly that way can be far off.", "It would be 39% higher without four-phonon scattering, the same with one isotope of each element, and the same by relaxation times. Tunnelling between modes gives 69% of it, or 0.74 W/(m K), which is left out of the shares of the heat above. Our own correction for the longest sound waves, which phono3py's mesh samples poorly, gives 4% of the conductivity. In grains of 100 nm, whose walls scatter every phonon, it is 1.04 W/(m K), or 97% as much. Of the heat in those grains, tunnelling aside, half is carried below 56 cm⁻¹ and nine tenths below 228, and the lowest three branches carry 52%. Tunnelling isn't calculated again for the mean values without four-phonon scattering, with one isotope of each element and in grains, but is held at 0.74 W/(m K).", "By the fitted force constants, the lowest optical mode at Γ is 74 cm⁻¹, with 72% of its kinetic energy on O (27% on O4 and 24% on O3) and 26% on Se; and the lowest mode of the waves that double the cell, at q = (1/2, 0, 1/2), is 44 cm⁻¹, with 55% of its kinetic energy on O (27% on O1 and 11% on O2), 27% on Se and 18% on Ga (11% on Ga2).", "At 600 K its phonons are strongly damped. Heat then also shifts their frequencies, which is left out, and can change the value by a third or more.", "A separate calculation of its harmonic spectrum, by frozen waves, found no imaginary mode at its own wavevectors."]}, "run_times": {"this_property": ["Drawing of randomly displaced supercells: 2 s on 4 vCPUs (AMD EPYC).", "r²SCAN single point, 52 runs: from 10 s (102 atoms, 2 k-points) to 91 s (136 atoms, 2×2×2 k-mesh) on 16 vCPUs (AMD EPYC), summing to 22 min.", "r²SCAN DFPT permittivity and Born charges with their ground state (34 atoms, 25 k-points, further k-points of its own for the field's response): 38 s on 16 vCPUs (AMD EPYC).", "phono3py and FourPhonon, phonon Boltzmann transport with three-phonon scattering and randomly sampled four-phonon processes, after a fit of force constants to given forces (34 atoms, 225 three-phonon q-points): 10 min on 16 vCPUs (AMD EPYC).", "Together these used 8.8 vCPU-hours."]}}